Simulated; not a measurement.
{"formula": "Cu2ZnSnSe4", "space_group": "I-42m", "property": "the band gap in the modified Becke–Johnson potential, a semilocal stand-in for a hybrid", "method": {"name": "the mBJ potential, starting from the crystal as relaxed in r²SCAN", "program": "VASP 6.6.1", "run_in": "mBJ", "in_general": "Tran and Blaha's potential (2009) is made for gaps. It is self-consistent on the ground state's structure and magnetic order, without spin–orbit coupling. In our tests against measured gaps, it erred by 0.2 eV without bias for 29 common s–p semiconductors, where r²SCAN was 0.55 too low. mBJ averaged 0.7 too low for wide-gap insulators, 0.4 for empty d shells and 1.3 for copper(I). Open d shells can be far off. VASP gives the potential and its levels, and our own scripts find the band edges.", "caveats": ["The authors of mBJ fitted its two parameters to the measured band gaps of 23 solids, and this crystal may have been among them."]}, "values": {"band_gap_in_mBJ_in_eV": 0.21, "excess_of_the_least_direct_gap_over_the_band_gap_in_mBJ_in_eV": 0}, "structure": {"cell": {"a": 5.689, "c": 11.422}, "sites": [["Cu", "4d", 0, 0.5, 0.25], ["Zn", "2a", 0, 0, 0], ["Sn", "2b", 0, 0, 0.5], ["Se", "8i", 0.2411, 0.2411, 0.1342]], "relaxed_in": "r²SCAN", "starting_structure": "a calculated one from the Materials Project"}, "notes_on_the_results": {"notes": ["Band gap in mBJ, by VASP, on the structure that r²SCAN gave: 0.21 eV, direct, at Γ.", "The potential's strength c, which follows from the cell's mean of |∇ρ|/ρ, is 1.26. Becke and Johnson's own potential has c = 1.", "Band gap in r²SCAN itself, by our DFT code in the ground state: none, or under 0.05 eV, as the valence and conduction bands touch or nearly do. Both edges are at Γ. The bands cross or nearly do, for instance at Γ."], "on_the_method": {"caveats": ["This is the stannite ordering. Neutron studies find the kesterite ordering, with Cu and Zn partly mixed."]}}, "run_times": {"this_calculation": ["VASP, mBJ ground state and band-edge search (8 atoms, 147 k-points): 2.4 min on 16 vCPUs (AMD EPYC)."]}}